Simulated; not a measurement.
{"formula": "Mg2Rh5PtB2", "space_group": "P4/mbm", "property": "orbital make-up of the electronic states", "method": {"name": "r²SCAN, with Löwdin's projections of the states", "program": "our DFT code", "known_error": "In our tests on 61 crystals, our DFT code and VASP agreed within 0.05 eV on a centre and 1 point on a share nine times in ten, but another choice of orbitals often changes a share by 10 to 60% of itself, and typically moves a centre by 0.1 eV, or by 0.3 for an early metal's d and 0.7 for a metal's p."}, "notes": ["Our DFT code projects the states on free atoms' orbitals, made orthogonal by Löwdin's method, and our own script averages over energy, so counts and shares are approximate.", "A shell's centre is the mean energy of the middle 80% of its filled states, over all its element's atoms, and its marks are the means around their 10% and 90% points. Its count includes its share of the bonds, so a formally empty shell has one too.", "Energies are from the Fermi level, and states are counted down to −12 eV, or −17 for B 2p. A shell may have gaps between its marks, so its centre is a mean and needn't be a level. Weight in a distant band can pull a mark far out, and the centre too.", "Densities of states are of both spins, and are converged to about 5%, except beside narrow peaks and in dips. Those at the Fermi level are averaged over about 0.1 eV, so beside a steep edge they take in its tail.", "The rest of the states lies in shells that aren't named, such as most elements' outer s, or in no orbital, as between the atoms. Most metals' empty p shells aren't projected on, so their neighbours' counts and shares take in part of that weight.", "These states are calculated without spin–orbit coupling, which would split Pt 5d."], "values": {"filled_shells": {"Rh 4d": {"electrons_per_atom": 8.4, "centre_eV": -2.85, "lower_mark_eV": -5.6, "upper_mark_eV": -0.8}, "Pt 5d": {"electrons_per_atom": 8.9, "centre_eV": -3.33, "lower_mark_eV": -5.4, "upper_mark_eV": -0.6}, "B 2p": {"electrons_per_atom": 2.4, "centre_eV": -4.69, "lower_mark_eV": -6.5, "upper_mark_eV": -1.6}}, "states_at_the_fermi_level_per_eV_per_atom": 0.74, "mean_states_per_eV_per_atom_in_ranges_from_the_fermi_level": {"−1.5 to 0 eV": 0.91, "−0.3 to 0 eV": 0.82, "0 to 0.3 eV": 0.58, "0 to 1.5 eV": 0.38}, "shares_at_the_fermi_level_percent": {"Rh 4d": 65, "Pt 5d": 22, "B 2p": 4, "the rest": 9}, "states_at_the_fermi_level_per_eV_per_atom_of_its_element": {"Rh 4d": 0.97, "Pt 5d": 1.65, "B 2p": 0.15}}, "structure": {"cell": {"a": 9.574, "c": 2.881}, "sites": [["Mg", "4g", 0.1777, 0.6777, 0], ["Rh", "2c", 0, 0.5, 0.5], ["Rh", "8j", 0.0714, 0.225, 0.5], ["Pt", "2a", 0, 0, 0], ["B", "4g", 0.3771, 0.8771, 0]], "relaxed_in": "r²SCAN", "starting_structure": "a calculated one from the Alexandria database"}, "ground_state": {"method": "r²SCAN", "program": "our DFT code", "energy_above_hull_meV_per_atom": 23, "magnetic_order": "none"}, "notes_on_the_results": {"notes": ["Within 1.5 eV of the Fermi level the density of states, per eV and atom and averaged over about 0.1 eV, is highest (1.31) at −1.40 eV. Within 1.5 eV of the Fermi level it is lowest (0.23) at +0.60 eV."]}, "run_times": {"this_property": ["Our DFT code, r²SCAN single point with density of states (20 atoms, 192 k-points, 1,127-point k-mesh for the density of states): 35 s on 16 vCPUs (AMD EPYC)."]}}